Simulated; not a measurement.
{"formula": "FrAl(SO4)2", "space_group": "P-3", "property": "spin–orbit splittings at the band edges", "method": {"name": "r²SCAN with spin–orbit coupling", "program": "dft", "known_error": "In our tests on 11 semiconductors with no atom heavier than tellurium, r²SCAN's split-off energies were typically 5% under the measured ones (in Carrier and Wei, arXiv:cond-mat/0403409), while its gaps are usually too narrow, and its spin splittings have had only one test against measurement (Sakano et al., arXiv:1205.3005)."}, "notes": ["The bands, and so the gap, were made self-consistent with spin–orbit coupling, with no atom moved.", "The crystal has an inversion, which with time reversal keeps every level twofold, so no band's spins are split.", "The remaining notes are on the crystal's structure and ground state.", "Nearly all the compounds of Fr from which the hull is built are copies of like elements' compounds, so a missing competing phase is likelier than usual.", "The gap in r²SCAN is typically 20 to 30% too narrow, by our tests."], "values": {"r²SCAN_gap_without_the_coupling_eV": 6.28, "r²SCAN_gap_with_the_coupling_eV": 6.25, "valence_top_at": "A", "conduction_bottom_at": "Γ", "valence_spin_splitting_meV": 0, "valence_spin_splitting_coefficient_α_eV_Å": 0, "conduction_spin_splitting_meV": 0, "conduction_spin_splitting_coefficient_α_eV_Å": 0}, "structure": {"cell": {"a": 4.796, "c": 9.085}, "sites": [["Fr", "1a", 0, 0, 0], ["Al", "1b", 0, 0, 0.5], ["S", "2d", "1/3", "2/3", 0.3241], ["O", "2d", "1/3", "2/3", 0.1642], ["O", "6g", 0.0764, 0.35, 0.3784]], "relaxed_in": "r²SCAN", "starting_structure": "a guess, made by putting other elements into another crystal's structure, with its cell estimated from like compounds, by learned potentials and a fit to DFT's volumes"}, "ground_state": {"method": "r²SCAN", "program": "dft", "energy_above_hull_meV_per_atom": 0, "magnetic_order": "none"}, "notes_on_the_results": {"notes": ["Without the coupling, neither edge is a threefold level that lies clear of the other bands, so no split-off energy is given."]}, "run_times": {"this_property": ["r²SCAN+SOC single point with band energies (12 atoms, 75 k-points, with a search for the band edges over many further k-points): 37 s on 16 vCPUs (AMD EPYC)."]}}